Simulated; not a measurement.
{"formula": "Y6NiS4", "space_group": "Cmcm", "property": "band gap", "method": {"name": "HSE06, without phonons or spin–orbit coupling", "program": "dft", "known_error": "In our tests HSE06 left no gap in two magnets that are measured to have one of about 1 eV or more."}, "notes": ["The calculation keeps the crystal's symmetry, so it could miss a gap that needs orbitals or charges to order, or atoms to pair."], "caution": "Some of these results are doubtful; see the notes after them.", "values": {"band_gap_eV": 0.0}, "structure": {"cell": {"a": 3.822, "b": 12.871, "c": 20.102}, "sites": [["Y", "4a", 0, 0, 0], ["Y", "4c", 0, 0.1783, 0.25], ["Y", "8f", 0, 0.2736, 0.5871], ["Y", "8f", 0, 0.4419, 0.1666], ["Ni", "4c", 0, 0.8352, 0.25], ["S", "8f", 0, 0.0859, 0.1245], ["S", "8f", 0, 0.3604, 0.0393]], "relaxed_in": "r²SCAN", "starting_structure": "a guess, made by putting other elements into another crystal's structure, and relaxing or resizing it with learned potentials"}, "ground_state": {"method": "r²SCAN", "program": "dft", "energy_above_hull_meV_per_atom": 6, "band_gap_eV": 0.0, "magnetic_order": "ferromagnetic", "kind_of_order_is_decided_in_this_method": false}, "notes_on_the_results": {"notes": ["Neither spin has a gap at the Fermi level in HSE06.", "HSE06's run for the gap ends with other moments than the ground state's: the net moment per formula unit goes from 0.55 to 0.09 μB.", "The remaining notes are on the crystal's structure and ground state.", "The magnetic order is undecided, since a rougher run with opposed spins, which are slight within the atomic spheres, ended near or below parallel spins and wasn't followed up. DFT often gives a metal weak moments that the real one lacks, so this one's may not be real."]}, "run_times": {"this_property": ["HSE06 single point with band energies (22 atoms, 54 k-points, bands at 10 k-points, spin-polarised): 4.6 min on 32 vCPUs (AMD EPYC).", "PBEsol+U single point (22 atoms, 12 k-points, spin-polarised): 20 s on 4 vCPUs (AMD EPYC).", "HSE06 single point (22 atoms, 54 k-points, spin-polarised): 82 s on 32 vCPUs (AMD EPYC).", "Together these used 3.2 vCPU-hours."]}}